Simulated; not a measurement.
{"material": "amorphous Ta₆₆N₃₄", "nominal_atomic_percent": {"N": 34.0, "Ta": 66.0}, "how_its_cells_were_made": "The learned potential PET-MAD-S 1.6 cooled 6 melts of about 100 atoms (starting temperature 4200 to 4500 K) at 93 to 300 K/ps, with its pressure corrected to DFT's, to 45% of their starting temperature, and then to 300 K in a few ps. VASP, in r²SCAN at one k-point, without spin, then relaxed each glass's atoms and volume at 0 K. Springs keep nitrogen atoms from pairing while a cell is hot, so a real melt might lose that nitrogen as gas. So fast a quench leaves more disorder than a real glass has, and the composition may really crystallise or unmix.", "cell": "Number 1 of 6. One cell's values scatter about the glass's.", "atoms_in_the_cell": {"N": 34, "Ta": 66}, "structure": {"method": "A learned potential's quench, relaxed in r²SCAN by VASP.", "cubic_cell_side_angstrom": 11.21, "positions_angstrom": {"N": [[1.92, 3.84, 5.66], [9.1, 6.19, 1.73], [10.94, 4.63, 7.23], [1.58, 5.22, 9.53], [6.18, 2.18, 10.25], [10.2, 8.52, 0.2], [9.18, 8.27, 3.85], [0.9, 2.96, 1.54], [8.68, 4.15, 8.66], [4.02, 5.78, 7.06], [2.04, 6.72, 4.99], [6.74, 4.75, 6.97], [1.71, 0.35, 6.82], [0.39, 2.42, 8.93], [4.74, 3.11, 1.38], [7.5, 0.75, 6.29], [1.83, 0.41, 11.19], [7.53, 0.27, 0.89], [7.67, 3.17, 3.29], [5.2, 10.7, 7.5], [7.03, 5.09, 11.12], [10.14, 6.82, 5.93], [5.55, 7.04, 9.0], [11.12, 1.9, 4.82], [0.01, 10.68, 2.75], [4.58, 7.0, 1.72], [1.22, 8.36, 7.18], [6.48, 8.6, 3.29], [10.52, 10.12, 5.53], [6.94, 8.68, 6.62], [4.74, 3.3, 5.54], [0.72, 6.51, 1.25], [5.78, 1.08, 2.9], [8.65, 3.07, 5.94]], "Ta": [[0.49, 8.3, 5.26], [8.53, 2.01, 1.75], [3.59, 6.12, 9.37], [9.46, 9.35, 9.55], [8.38, 3.54, 10.65], [3.9, 0.13, 3.79], [1.75, 4.66, 0.44], [7.29, 1.37, 4.27], [2.78, 2.05, 0.96], [5.94, 6.69, 6.51], [0.47, 6.9, 10.48], [5.48, 1.3, 6.21], [6.76, 4.15, 4.99], [6.87, 10.54, 2.6], [4.83, 8.97, 8.75], [10.76, 4.46, 9.32], [5.58, 1.26, 0.85], [7.26, 10.61, 7.83], [2.47, 3.38, 9.19], [9.66, 3.44, 4.26], [7.78, 0.88, 10.16], [1.9, 0.7, 8.96], [2.93, 2.09, 6.32], [10.36, 4.54, 1.31], [11.02, 1.56, 2.61], [0.13, 10.23, 7.45], [0.41, 5.27, 5.48], [4.78, 9.07, 1.95], [3.75, 10.54, 10.9], [3.38, 10.42, 6.5], [6.74, 9.62, 10.96], [10.06, 0.9, 8.75], [9.34, 6.28, 3.99], [0.65, 9.96, 10.69], [9.44, 10.22, 3.68], [0.43, 2.69, 6.86], [4.86, 1.06, 8.99], [5.65, 9.16, 5.09], [0.07, 8.52, 2.07], [1.91, 10.56, 1.92], [7.7, 2.49, 7.69], [4.01, 5.03, 1.94], [7.54, 4.83, 2.04], [9.54, 0.86, 5.98], [3.14, 7.55, 6.58], [1.77, 3.19, 3.63], [6.87, 5.32, 8.98], [7.52, 7.86, 8.59], [1.1, 0.06, 4.76], [5.77, 6.65, 3.49], [2.13, 8.6, 9.0], [1.47, 6.16, 3.07], [2.69, 7.64, 0.91], [2.82, 8.65, 3.9], [4.68, 2.72, 3.53], [4.82, 3.95, 7.54], [8.87, 6.69, 10.83], [8.03, 7.98, 2.07], [0.06, 2.04, 10.99], [10.64, 7.36, 7.95], [8.9, 5.25, 6.85], [9.5, 10.56, 0.9], [8.97, 8.57, 6.12], [3.52, 5.06, 4.97], [4.97, 3.78, 10.57], [5.83, 6.85, 0.02]]}}, "density": {"method": "The volume that VASP's r²SCAN gave after the learned potential's quench.", "known_error": "Against 31 measured amorphous metals it was 3% high on average, and its root-mean-square error in a change was 9%.", "g_per_cm3": 14.6}, "resistivity": {"method": "Calculated by the Kubo–Greenwood formula, in r²SCAN without spin, by our plane-wave PAW DFT code, at 500 eV on a shifted 3×3×3 mesh. The formula's delta function is broadened to a half-width of 0.1 eV at 1/e of its height. The conductivity is averaged over the axes. The structure is VASP's relaxed one, with no thermal motion, so the temperature enters only by the Fermi function. Spin–orbit coupling, localisation beyond the cell, and a real sample's impurities, voids and surfaces are left out.", "known_error": "It narrowly missed our bar on 93 measured amorphous metals with under 40% of Mn, Fe and Co. It was about 10% low on average, and the root-mean-square error of the logarithm was 26% (32% among films), against 53% for one constant. By a split made afterwards, the 71 that are based on transition metals give 21% against 28%, with 83% of clearly different pairs in the right order, where our bar is 85%. All ten that measure over 300 µΩ cm came out at 0.4 to 0.7 of that. Only one of the 93 held nitrogen, and none was a boride or phosphide of an early transition metal.", "cautions": ["Some of these results are doubtful; see the notes after them."], "at_300_k_microohm_cm": 260.0, "at_other_broadenings_microohm_cm": {"0.05 eV": 346.0, "0.2 eV": 222.0, "0.4 eV": 206.0}, "notes_on_the_results": {"cautions": ["In this cell, the program found no broadening at which the conductivity is level at 300 K.", "Halving or doubling the broadening changes it by over a fifth, so it isn't converged.", "The ten checked alloys that were calculated at over 200 µΩ cm came out at 0.5 to 1.4 of their measured values, and mostly too low."]}}, "density_of_states": {"method": "Our sums over the same levels, in r²SCAN without spin, by our plane-wave PAW DFT code, each broadened by exp(−x²/s²) with s = 0.15 eV, and counting both spins.", "known_error": "It wasn't checked against measurements. A measured Sommerfeld coefficient is larger than the bare one, by the electrons' coupling to vibrations and spins.", "at_the_fermi_level_per_ev_and_atom": 0.4}, "run_times": ["r²SCAN ground state and Kubo–Greenwood sums in our DFT code (100 atoms): 187 s on 16 vCPUs (AMD EPYC)."]}